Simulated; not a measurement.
{"formula": "SeS", "space_group": "P2_12_12_1", "property": "spin–orbit splittings at the band edges", "method": {"name": "r²SCAN with spin–orbit coupling", "program": "dft", "known_error": "In our tests on 11 semiconductors with no atom heavier than tellurium, r²SCAN's split-off energies were typically 5% under the measured ones (in Carrier and Wei, arXiv:cond-mat/0403409), while its gaps are usually too narrow, and its spin splittings have had only one test against measurement (Sakano et al., arXiv:1205.3005)."}, "notes": ["The bands, and so the gap, were made self-consistent with spin–orbit coupling, with no atom moved.", "Coordinates of k are in the reciprocal axes of the conventional cell.", "The remaining notes are on the crystal's structure and ground state.", "The gap in r²SCAN+rVV10 is typically 20 to 30% too narrow, by our tests."], "caution": "The crystal's structure or ground state is in some doubt; see the notes after the results.", "structure": {"cell": {"a": 7.356, "b": 6.777, "c": 8.402}, "sites": [["Se", "4a", -0.0025, 0.1759, 0.0736], ["Se", "4a", 0.3114, 0.7745, 0.1034], ["S", "4a", 0.2485, 0.5708, 0.3108], ["S", "4a", 0.2463, 0.0648, 0.2009]], "relaxed_in": "r²SCAN+rVV10", "starting_structure": "a calculated one from the Alexandria database"}, "values": {"r²SCAN_gap_without_the_coupling_eV": 1.43, "r²SCAN_gap_with_the_coupling_eV": 1.41, "valence_top_at": "near k = (0.42, 0, 0)", "conduction_bottom_at": "near k = (0, 0.04, 0)", "valence_spin_splitting_meV": 11, "conduction_spin_splitting_meV": 8, "conduction_spin_splitting_coefficient_α_eV_Å": 0.1}, "ground_state": {"method": "r²SCAN+rVV10", "program": "dft", "energy_above_hull_meV_per_atom": 56, "magnetic_order": "none"}, "notes_on_the_results": {"notes": ["Without the coupling, neither edge is a threefold level that lies clear of the other bands, so no split-off energy is given.", "Spins at the valence edge: the band's two branches lie 11 meV apart. The edge lies 0.071 Å⁻¹ from the zone-boundary point k = (0.5, 0, 0), where time reversal makes them meet, and 20 meV higher than the band there. That is more than the splitting, so the edge has been moved by something else, and no linear coefficient describes it.", "Spins at the conduction edge: the band's two branches lie 8.2 meV apart. The edge lies 0.039 Å⁻¹ from Γ, where time reversal makes them meet, and 1.3 meV lower than the band there. Near Γ they part by 2αk, with a linear coefficient α of 0.10 eV Å along [0 1 0], 0.05 along [0 0 1], and next to nothing at right angles to both. The spins point towards the point or away from it, in a radial pattern. Their component along any one axis makes up at most 74% of their squared length, with each direction of k weighted by its splitting squared. Rashba's pattern makes up 0% of the spins' squared length, with the same weights.", "The remaining notes are on the crystal's structure and ground state.", "The crystal's relaxation moved far from the starting structure.", "Another structure of this formula, one built by analogy with a form of TeSe, in space group P1, lies 14 meV per atom below the crystal."]}, "run_times": {"this_property": ["r²SCAN single point, 2 runs (16 atoms): 11 s (24 k-points) and 31 s (96 k-points) on 4 vCPUs (AMD EPYC).", "r²SCAN single point with band energies (16 atoms, 24 k-points, bands at 54 k-points): 17 s on 16 vCPUs (AMD EPYC).", "r²SCAN single point with band energies, 2 runs (16 atoms, 24 k-points): 19 s (bands at 12 k-points) and 24 s (bands at 15 k-points) on 4 vCPUs (AMD EPYC).", "r²SCAN+SOC single point with band energies (16 atoms, 24 k-points, with a search for the band edges over many further k-points): 2.1 min on 16 vCPUs (AMD EPYC).", "Together these used 44 vCPU-minutes."]}}